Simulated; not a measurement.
{"property": "energy of a planar fault", "host": "SiC", "host_structure": "6H", "fault": "stacking fault (4,3) on (0 0 0 1)", "series": ["The stacking fault (4,3) on (0 0 0 1) in 6H crystals", "Planar faults in 6H-SiC"], "definition": "The energy is the excess over the perfect crystal, for each unit of the fault's area. The fault's numbers are Zhdanov's, counted towards the Si face.", "method": "r²SCAN, with plane waves and PAW, in a periodic cell of 38 atoms with no vacuum, and one fault in its 48 Å. The stacking defines the structure, so none was searched for. The atoms and the cell relaxed along the normal, keeping the threefold symmetry. The plane waves faded out smoothly about a cutoff of 390 eV, with Gaussian smearing of 0.01 eV, and energies are taken to zero width. It was relaxed on 9×9×1 k-points, and its energy is on 15×15×1. The DFT code's search for lower electronic states ran on each final structure, and included magnetic ones. HSE06, PBEsol and LDA repeated it as single points on r²SCAN's structures, at 390, 390 and 390 eV. The structures were scaled by 1.000 for PBEsol and 0.994 for LDA, which brings the pure host to that functional's own volume. HSE06 took the coarser mesh, and its energies add r²SCAN's change from that to the finer one. TASK gave band edges alone. There is no spin–orbit coupling, and no vibration or temperature. Neighbours are listed out to 2.30 Å, or to 1.22 times the nearest one's distance if that is more.", "known_errors": "Against measured intrinsic, I2 and single Shockley faults in 20 semiconductors, the median error was 10% (6 mJ/m²) in r²SCAN, 11% in HSE06, 18% in PBEsol and 29% in LDA. r²SCAN missed by a factor of 1.7 to 4.6 in ZnO, where it was low, and in GaN, InN, BeO, ZnS and ZnSe, where it was high. Other stackings' energies weren't checked. Cells half as long again moved 14 faults' energies by 1.2 mJ/m² (0.5%) on average, and at most by 9 (2.5%).", "fault_energy_mJ_per_m2": {"r2SCAN": 0.6, "HSE06": 2.1, "PBEsol": 4.2, "LDA": 4.0}, "agreement": "A method is within 2 of zero, so the sign is unsure. They span 3.6, or 132% of their mean size.", "band_edges": {"about": "These are one-electron levels of the repeated cell, with no exciton. Each shift is from the perfect crystal's edge, aligned by the atoms' potentials midway between faults, and a narrowing over the gap means that the bands overlap. r²SCAN looked for the edges at the crystal's valleys and along lines of the plane's zone, and the other functionals took its best k-points, which are in the cell's first two reciprocal vectors. A share is a level's within 8 Å of a fault's middle, where 32% of the atoms lie. A level that the fault binds weakly or repels depends on the faults' spacing, and on the field that their steps of potential leave between them. A shift away from the gap comes from the repetition, and a lone fault has none. Against 12 measured falls of an exciton's energy at stacking faults, HSE06's narrowing had a median error of 23% (0.03 eV). It was within 15% for six of seven faults in 4H-SiC and 78% too large for the (4,1) fault, and 31 to 52% too small in GaN, ZnO and GaAs. Other boundaries' levels weren't checked. Cells half as long again moved five narrowings by 0.02 eV (14%) on average, and more than doubled 3C-SiC's, which is polar.", "HSE06": {"perfect_gap_eV": 2.913, "narrowing_eV": 0.179, "last_filled_level": {"shift_eV": 0.001, "share_near_a_fault": 0.3, "k_in_the_plane": [0.0, 0.0]}, "first_empty_level": {"shift_eV": -0.178, "share_near_a_fault": 0.93, "k_in_the_plane": [0.5, 0.0]}}, "r2SCAN": {"perfect_gap_eV": 2.395, "narrowing_eV": 0.174, "last_filled_level": {"shift_eV": 0.001, "share_near_a_fault": 0.3, "k_in_the_plane": [0.0, 0.0]}, "first_empty_level": {"shift_eV": -0.173, "share_near_a_fault": 0.93, "k_in_the_plane": [0.5, 0.0]}}, "TASK": {"perfect_gap_eV": 2.718, "narrowing_eV": 0.185, "last_filled_level": {"shift_eV": 0.002, "share_near_a_fault": 0.31, "k_in_the_plane": [0.0, 0.0]}, "first_empty_level": {"shift_eV": -0.183, "share_near_a_fault": 0.92, "k_in_the_plane": [0.5, 0.0]}}, "agreement_on_the_narrowing": "The methods agree on the sign. They span 0.011, or 6% of their mean size."}, "rise_in_an_electron's_potential_energy_across_the_fault_towards_the_cation_face_eV": {"r2SCAN": -0.046, "HSE06": -0.046, "PBEsol": -0.044, "LDA": -0.044}, "at_the_fault_r2SCAN": {"energy_for_each_cell_of_the_plane_meV": 0.3, "area_of_that_cell_ang2": 8.21, "on_the_coarser_mesh_mJ_per_m2": 0.6, "expansion_along_the_normal_ang": -0.003, "layers_by_cubic_or_hexagonal_stacking": "chcchcchccchcchcchc", "nearest_inequivalent_atoms": [{"element": "C", "height_ang": -4.09, "stacking": "hexagonal", "neighbours_ang": "3 Si at 1.884, 1 Si at 1.894", "bader_charge_e": -2.89}, {"element": "Si", "height_ang": -3.46, "stacking": "cubic", "neighbours_ang": "4 C at 1.885", "bader_charge_e": 2.9}, {"element": "C", "height_ang": -1.57, "stacking": "cubic", "neighbours_ang": "4 Si at 1.886", "bader_charge_e": -2.89}, {"element": "Si", "height_ang": -0.95, "stacking": "cubic", "neighbours_ang": "4 C at 1.886", "bader_charge_e": 2.89}, {"element": "C", "height_ang": 0.94, "stacking": "cubic", "neighbours_ang": "4 Si at 1.886", "bader_charge_e": -2.89}, {"element": "Si", "height_ang": 1.57, "stacking": "cubic", "neighbours_ang": "4 C at 1.886", "bader_charge_e": 2.89}, {"element": "C", "height_ang": 3.46, "stacking": "cubic", "neighbours_ang": "4 Si at 1.886", "bader_charge_e": -2.89}, {"element": "Si", "height_ang": 4.09, "stacking": "hexagonal", "neighbours_ang": "3 C at 1.886, 1 C at 1.894", "bader_charge_e": 2.89}]}, "perfect_crystal_r2SCAN": {"space_group": "P6_3mc (186)", "unstrained_cell_to_which_the_indices_refer": {"a_ang": 3.079, "b_ang": 3.079, "c_ang": 15.107, "alpha": 90.0, "beta": 90.0, "gamma": 120.0}, "bulk_modulus_at_fixed_shape_and_sites_GPa": 227, "unstrained_gap_eV": 2.4, "atoms": [{"element": "C", "neighbours_ang": "3 Si at 1.884, 1 Si at 1.894", "bader_charge_e": -2.89}, {"element": "Si", "neighbours_ang": "4 C at 1.885", "bader_charge_e": 2.9}, {"element": "C", "neighbours_ang": "4 Si at 1.886", "bader_charge_e": -2.89}, {"element": "Si", "neighbours_ang": "3 C at 1.886, 1 C at 1.894", "bader_charge_e": 2.88}]}, "structure_r2SCAN": {"space_group": "R3m (160)", "cell_ang": [[3.079, 0.0, 0.0], [1.539, 2.666, 0.0], [-1.539, 0.889, 47.836]], "atoms_ang": ["Si 0.000 0.000 0.000", "C 1.539 2.666 1.888", "Si 3.079 1.777 2.520", "C 3.079 1.777 4.413", "Si 1.539 2.666 5.038", "C 1.539 2.666 6.926", "Si 1.539 0.889 7.553", "C 1.539 0.889 9.441", "Si 3.079 1.777 10.073", "C 3.079 1.777 11.966", "Si 1.539 0.889 12.592", "C 1.539 0.889 14.480", "Si 1.539 2.666 15.107", "C 1.539 2.666 16.995", "Si 3.079 1.777 17.626", "C 3.079 1.777 19.520", "Si 1.539 2.666 20.145", "C 1.539 2.666 22.033", "Si 1.539 0.889 22.661", "C 1.539 0.889 24.549", "Si 0.000 1.777 25.176", "C 0.000 1.777 27.064", "Si 1.539 2.666 27.695", "C 1.539 2.666 29.589", "Si 0.000 1.777 30.214", "C 0.000 1.777 32.102", "Si 1.539 0.889 32.729", "C 1.539 0.889 34.617", "Si 1.539 2.666 35.249", "C 1.539 2.666 37.142", "Si 1.539 0.889 37.767", "C 1.539 0.889 39.656", "Si 0.000 1.777 40.283", "C 0.000 1.777 42.170", "Si 1.539 2.666 42.802", "C 1.539 2.666 44.696", "Si 0.000 1.777 45.321", "C 0.000 1.777 47.209"]}, "run_times": ["r²SCAN relaxation of the perfect crystal, in the DFT code (12 atoms): 18 s on 8 vCPUs (AMD EPYC).", "r²SCAN relaxation of a fault, with single points of it and of the perfect crystal, in the DFT code (38 atoms): 83 s on 16 vCPUs (AMD EPYC).", "HSE06 single points on r²SCAN's structures, in the DFT code (38 atoms): 320 s on 16 vCPUs (Intel Xeon).", "PBEsol search for the perfect crystal's volume, in the DFT code (12 atoms): 4 s on 8 vCPUs (AMD EPYC).", "PBEsol single points on r²SCAN's structures, in the DFT code (38 atoms): 85 s on 16 vCPUs (Intel Xeon).", "LDA search for the perfect crystal's volume, in the DFT code (12 atoms): 7 s on 8 vCPUs (AMD EPYC).", "LDA single points on r²SCAN's structures, in the DFT code (38 atoms): 42 s on 16 vCPUs (AMD EPYC).", "TASK single points on r²SCAN's structures, in the DFT code (38 atoms): 193 s on 16 vCPUs (AMD EPYC 9755)."]}